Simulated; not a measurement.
{"formula": "KLi2BiCl6", "space_group": "R-3", "property": "Bader charges", "method": {"name": "r²SCAN+rVV10, with Bader's analysis of the density", "program": "our DFT code", "known_error": "In our tests on over 100 crystals, our DFT code's and VASP's mean charges of an element differed by 0.01 e in the median, and by about 0.3 e at most, in perchlorates, where our DFT code's match a calculation with all the electrons."}, "notes": ["A Bader charge is not an oxidation state: in a salt it's usually smaller, and in an alloy it also counts how the atoms share the space.", "Our own script averages the atoms' charges, and gives any maximum of the density on a bond between two like atoms of a non-metal or metalloid to those atoms.", "The values leave out spin–orbit coupling.", "The remaining notes are on the crystal's structure and ground state.", "Without spin–orbit coupling, the gap in r²SCAN+rVV10 of a compound of Pb, Bi or Po can be far wider than the real one, as it is in PbTe and Bi₂Te₃.", "With spin–orbit coupling a gap in r²SCAN+rVV10 is usually too narrow, so it needn't be nearer the real one than the gap without."], "structure": {"cell": {"a": 6.572, "c": 22.239}, "sites": [["K", "3a", 0, 0, 0], ["Li", "6c", 0, 0, 0.1719], ["Bi", "3b", 0, 0, 0.5], ["Cl", "18f", -0.0007, 0.348, 0.5654]], "relaxed_in": "r²SCAN+rVV10", "starting_structure": "a calculated one from the Alexandria database"}, "values": {"mean_charges_e": {"K": 0.88, "Li": 0.91, "Bi": 1.76, "Cl": -0.74}, "mean_basin_volumes_Å3": {"K": 21.5, "Li": 3.7, "Bi": 20.0, "Cl": 32.8}}, "ground_state": {"method": "r²SCAN+rVV10", "program": "our DFT code", "energy_above_hull_meV_per_atom": 33, "magnetic_order": "none"}, "notes_on_the_results": {"notes": ["The basins leave out 11% of the cell, where the density is under 0.001 electrons per bohr³."]}, "run_times": {"this_property": ["Our DFT code, r²SCAN+rVV10 single point with Bader charges (10 atoms, 196 k-points): 6 s on 16 vCPUs (Intel Xeon)."]}}